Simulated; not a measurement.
{"formula": "CaInI2Br", "space_group": "P2_1/m", "property": "relaxed structure and formation energy", "method": {"name": "r²SCAN+rVV10", "program": "our DFT code", "known_error": "On layered crystals in our tests, it missed measured formation enthalpies by 0.08 eV per atom and volumes by 1.9% on average. Its competing phases and elements may have used any of our builds. Put on one zero, their energies agreed within 0.13 meV per atom in nine of ten, but about one magnetic run in fifty ended in another state."}, "notes": ["The values with spin–orbit coupling rest on a further run, with no atom moved. All the others leave it out. In our tests on six compounds, our DFT code and VASP differed by 0.01 eV per atom on average in the coupling's effect on the formation energy.", "The hull is built from a list of measured and predicted phases of these elements, in the same method. Most of those were relaxed by a learned potential and then loosely by DFT, which in a few left the potential's cell as it was.", "A label such as I1 counts that element's sites, in the structure's order.", "The formation energy is relative to fcc Ca, fcc In, solid I₂ and solid Br₂.", "Our list of phases has no other structure of this formula, so none was compared.", "The gap of a halide in r²SCAN+rVV10 is typically 25 to 35% too narrow, by our tests."], "structure": {"cell": {"a": 9.259, "b": 4.564, "c": 9.307, "beta": 100.14}, "sites": [["Ca", "2e", 0.1607, 0.25, 0.1663], ["In", "2e", 0.3126, 0.25, 0.6231], ["I", "2e", 0.81, 0.25, 0.062], ["I", "2e", 0.8958, 0.25, 0.6249], ["Br", "2e", 0.4511, 0.25, 0.3208]], "relaxed_in": "r²SCAN+rVV10", "before_relaxation": {"source": "a calculated one from the Alexandria database", "space_group": "P2_1/m", "cell": {"a": 9.381, "b": 4.579, "c": 10.647, "beta": 104.66}, "sites": [["Ca", "2e", 0.1451, 0.25, 0.1706], ["In", "2e", 0.3126, 0.25, 0.5811], ["I", "2e", 0.8046, 0.25, 0.0194], ["I", "2e", 0.9231, 0.25, 0.6469], ["Br", "2e", 0.442, 0.25, 0.3297]]}}, "values": {"formation_energy_eV_per_atom": -1.387, "energy_above_hull_meV_per_atom": 66, "cohesive_energy_eV_per_atom": 3.24, "band_gap_eV": 3.11, "gap_is_direct": false, "least_direct_gap_eV": 3.29, "density_g_per_cm3": 4.19, "volume_Å3_per_atom": 38.71, "magnetic_order": "none", "formation_energy_with_spin_orbit_eV_per_atom": -1.372, "band_gap_with_spin_orbit_eV": 3.01, "least_direct_gap_with_spin_orbit_eV": 3.23, "dimensions_of_bonding": 2, "is_polar": false, "nearest_neighbours_Å": {"Ca–Br": 2.82, "Ca–I": 3.1, "In–Br": 3.14}, "neighbours": {"Ca": "1 Br at 2.82 Å and 5 I (2 at 3.10, 2 at 3.16 and 1 at 3.22 Å) [CaBrI₅ octahedron, angles 85 to 99°]", "In": "3 Br (2 at 3.14 and 1 at 3.29 Å) and 2 I at 3.56 Å [1 more I at 3.86 Å]", "I1": "3 Ca (2 at 3.16 and 1 at 3.22 Å)", "I2": "2 Ca at 3.10 Å (95° apart) and 2 In at 3.56 Å", "Br": "1 Ca at 2.82 Å and 3 In (2 at 3.14 and 1 at 3.29 Å)"}, "lowest_mixture_of_other_formulas": [{"formula": "InI", "space_group": "Cmcm", "share_of_atoms": 0.4, "formation_energy_eV_per_atom": -0.522, "structure_is_from": "the Materials Project"}, {"formula": "CaI2", "space_group": "P-3m1", "share_of_atoms": 0.3, "formation_energy_eV_per_atom": -1.849, "structure_is_from": "the Materials Project"}, {"formula": "CaBr2", "space_group": "R-3m", "share_of_atoms": 0.3, "formation_energy_eV_per_atom": -2.298, "structure_is_from": "Alexandria"}], "energy_above_that_mixture_meV_per_atom": 66}, "notes_on_the_results": {"notes": ["DFT reaches this structure both by itself and after a learned potential has taken the relaxation's first steps. No distortion of lower symmetry was looked for, except any that an order of spins or orbitals brings, so the crystal may be unstable against one.", "Through its 5 I and 1 Br, Ca shares a face with 1 In, edges with 4 Ca, and corners with 4 In. Through its 2 I and 3 Br, In shares a face with 1 Ca, edges with 4 In, and corners with 4 Ca.", "The strongest bonds, judged by their lengths, form layers, and the shortest contact between those is In–I at 3.86 Å.", "The CaBr₂ in the mixture lies 7 meV per atom below a measured form, which is in space group Pnnm (COD 4031227).", "No moments survive from a start with parallel spins.", "The band gap is indirect, from the zone-boundary point k = (0.5, 0, 0) to the zone-boundary point k = (0, 0, 0.5). The least direct gap lies at the zone-boundary point k = (0, 0, 0.5). Here k is in the reciprocal axes of the conventional cell."]}, "run_times": {"relaxation_and_ground_state": ["The learned potential PET-MAD, first guess at the structure, which DFT may not use (10 atoms): 17 s on 4 vCPUs (AMD EPYC).", "Our DFT code, r²SCAN+rVV10 single point, 3 runs (10 atoms): from 16 s (18 k-points) to 20 s (30 k-points, spin-polarised) on 4 vCPUs (Intel Xeon), summing to 55 s.", "Our DFT code, r²SCAN+rVV10 relaxation, 2 runs (10 atoms): 9 s (100 k-points, 2 steps) and 18 s (30 k-points, 9 steps) on 16 vCPUs (Intel Xeon).", "Our DFT code, r²SCAN+rVV10 relaxation, 2 runs (10 atoms): 9 s (16 k-points, 6 steps) and 10 s (18 k-points, 2 steps) on 4 vCPUs.", "Our DFT code, r²SCAN+rVV10 single point with band energies, 2 runs (10 atoms, 30 k-points): 7 s (bands at 85 k-points) and 10 s (bands at 35 k-points) on 16 vCPUs.", "Our DFT code, r²SCAN+rVV10+SOC single point with band energies (10 atoms, 18 k-points, bands at 13 k-points): 20 s on 16 vCPUs (Intel Xeon).", "Together these used 23 vCPU-minutes."]}}